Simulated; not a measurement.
{"formula": "CaBi2ZrO6", "space_group": "R3", "property": "elastic stiffness", "method": {"name": "r²SCAN, from the stresses under strains of about 1% with the atoms relaxed, at 0 K", "program": "dft", "known_error": "In our tests of r²SCAN on semiconductors and insulators without moments, the bulk modulus was typically 6% from the measured one (167 crystals), and the shear modulus 4%, mostly too high (57)."}, "notes": ["The constants are the independent ones, in Voigt's notation, with x along a and y in the plane of a and b.", "The first three moduli are a polycrystal's, as Hill's means of Reuss's and Voigt's bounds, and they give the sound speeds and the Debye temperature. The hydrostatic bulk modulus is a single crystal's, in the limit of zero pressure. The minimum conductivity is Cahill's estimate of what vibrations alone would carry in the same solid fully disordered, at high temperature, and isn't the crystal's.", "An elastically stable crystal can still have unstable vibrations.", "The values leave out spin–orbit coupling.", "The remaining notes are on the crystal's structure and ground state.", "With spin–orbit coupling a gap in r²SCAN is usually too narrow, so it needn't be nearer the real one than the gap without."], "caution": "Some of these results are doubtful; see the notes after them.", "values": {"bulk_modulus_GPa": 67.4, "shear_modulus_GPa": 21.3, "young_modulus_GPa": 57.9, "poisson_ratio": 0.36, "elastically_stable": true, "elastic_constants_GPa": {"C11": 132, "C12": 88.8, "C13": 28.5, "C33": 88.4, "C44": 27.7, "C14": 13.8, "C15": -11.2}, "density_g_per_cm3": 7.09, "hydrostatic_bulk_modulus_GPa": 63.1, "bulk_modulus_bounds_GPa": [63.1, 71.6], "shear_modulus_bounds_GPa": [13.4, 29.2], "universal_anisotropy_index": 6.0, "bulk_over_shear_modulus": 3.16, "young_moduli_along_x_y_z_GPa": [37.4, 37.4, 81.0], "linear_compressibilities_along_x_y_z_per_TPa": [3.34, 3.34, 9.16], "longitudinal_sound_speed_km_per_s": 3.68, "transverse_sound_speed_km_per_s": 1.73, "mean_sound_speed_km_per_s": 1.95, "debye_temperature_K": 235, "minimum_lattice_thermal_conductivity_W_per_m_K": 0.65}, "structure": {"cell": {"a": 5.932, "c": 14.879}, "sites": [["Ca", "3a", 0, 0, 0], ["Bi", "3a", 0, 0, 0.2172], ["Bi", "3a", 0, 0, 0.714], ["Zr", "3a", 0, 0, 0.5042], ["O", "9b", 0.0148, 0.4199, 0.7804], ["O", "9b", 0.0271, 0.7503, 0.6087]], "relaxed_in": "r²SCAN", "starting_structure": "a calculated one from the Alexandria database"}, "ground_state": {"method": "r²SCAN", "program": "dft", "energy_above_hull_meV_per_atom": 46, "magnetic_order": "none"}, "notes_on_the_results": {"notes": ["The crystal is so anisotropic that its polycrystal's shear modulus, and what follows from that, is only a rough guide.", "The remaining notes are on the crystal's structure and ground state.", "Without spin–orbit coupling, a wide gap in r²SCAN of an oxide of Bi is typically within about 10% of the measured edge of absorption."]}, "run_times": {"this_property": ["r²SCAN relaxation in a fixed cell for the elastic constants, 4 runs (10 atoms, 5×5×5 k-mesh, 6 steps): 17 to 24 s each on 16 vCPUs (AMD EPYC), summing to 80 s.", "r²SCAN relaxation in a fixed cell for the elastic constants (10 atoms, 5×5×5 k-mesh, 4 steps): 16 s on 4 vCPUs (AMD EPYC).", "Together these used 22 vCPU-minutes."]}}